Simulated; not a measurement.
{"formula": "K3Ta3Si2O13", "space_group": "P-62m", "property": "elastic stiffness", "method": {"name": "r²SCAN, from the stresses under strains of about 1% with the atoms relaxed, at 0 K", "program": "dft", "known_error": "In our tests of r²SCAN on semiconductors and insulators without moments, the bulk modulus was typically 6% from the measured one (167 crystals), and the shear modulus 4%, mostly too high (57)."}, "notes": ["The constants are the independent ones, in Voigt's notation, with x along a and y in the plane of a and b.", "The first three moduli are a polycrystal's, as Hill's means of Reuss's and Voigt's bounds, and they give the sound speeds and the Debye temperature. The hydrostatic bulk modulus is a single crystal's, in the limit of zero pressure. The minimum conductivity is Cahill's estimate of what vibrations alone would carry in the same solid fully disordered, at high temperature, and isn't the crystal's.", "An elastically stable crystal can still have unstable vibrations.", "The values leave out spin–orbit coupling.", "The remaining notes are on the crystal's structure and ground state.", "A real form can lie above another if it is made at high pressure or temperature. DFT can also misrank two forms, as r²SCAN puts rutile above anatase, and hcp Co above bcc.", "In a wide-gap oxide of Ti, V, Nb, Ta, Mo or W, the gap in r²SCAN is typically 0 to 15% below the measured edge of absorption, by our tests."], "values": {"bulk_modulus_GPa": 117, "shear_modulus_GPa": 81.9, "young_modulus_GPa": 199, "poisson_ratio": 0.22, "elastically_stable": true, "elastic_constants_GPa": {"C11": 269, "C12": 106, "C13": 19.5, "C33": 241, "C44": 65.2}, "density_g_per_cm3": 5.5, "hydrostatic_bulk_modulus_GPa": 115, "bulk_modulus_bounds_GPa": [115, 119], "shear_modulus_bounds_GPa": [79.2, 84.7], "universal_anisotropy_index": 0.38, "bulk_over_shear_modulus": 1.43, "young_moduli_along_x_y_z_GPa": [227, 227, 239], "linear_compressibilities_along_x_y_z_per_TPa": [2.47, 2.47, 3.75], "longitudinal_sound_speed_km_per_s": 6.42, "transverse_sound_speed_km_per_s": 3.86, "mean_sound_speed_km_per_s": 4.27, "debye_temperature_K": 537, "minimum_lattice_thermal_conductivity_W_per_m_K": 1.4}, "structure": {"cell": {"a": 9.103, "c": 7.784}, "sites": [["K", "3f", 0.3953, 0, 0], ["K", "3g", 0.4015, 0, 0.5], ["Ta", "6i", 0.7629, 0, 0.2501], ["Si", "4h", "1/3", "2/3", 0.2109], ["O", "2c", "1/3", "2/3", 0], ["O", "3f", 0.7262, 0, 0], ["O", "3g", 0.7728, 0, 0.5], ["O", "6i", 0.1767, 0, 0.2314], ["O", "12l", 0.1808, 0.6948, 0.2733]], "relaxed_in": "r²SCAN", "starting_structure": "a measured one from the Crystallography Open Database"}, "ground_state": {"method": "r²SCAN", "program": "dft", "energy_above_hull_meV_per_atom": 6, "magnetic_order": "none"}, "notes_on_the_results": {"notes": ["The remaining notes are on the crystal's structure and ground state.", "The crystal lies 6 meV per atom above another structure of this formula, one built by analogy with a form of K₃U₃Si₂O₁₃, in space group P31c."]}, "run_times": {"this_property": ["r²SCAN relaxation in a fixed cell for the elastic constants, 5 runs (42 atoms, 4×4×4 k-mesh): from 20 s (2 steps) to 1.8 min (7 steps) on 16 vCPUs (AMD EPYC), summing to 5.1 min."]}}